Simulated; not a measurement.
{"formula": "LiPdCd", "space_group": "P3m1", "property": "relaxed structure and formation energy", "method": {"name": "r²SCAN", "program": "dft", "known_error": "On alloys and other crystals with few anions or none in our tests, it missed measured formation enthalpies by 0.05 eV per atom and volumes by 1.5% on average. Its competing phases and elements may have used any of our builds. Put on one zero, their energies agreed within 0.13 meV per atom in nine of ten, but about one magnetic run in fifty ended in another state."}, "notes": ["A learned potential took the relaxation's first steps, and DFT finished it. No distortion of lower symmetry was looked for, except any that an order of spins or orbitals brings, so the crystal may be unstable against one.", "The hull is built from a list of measured and predicted phases of these elements, in the same method. Most of those were relaxed by a learned potential and then loosely by DFT, which in a few left the potential's cell as it was.", "In our tests the cohesive energies of 22 transition metals missed by 0.4 eV per atom on average, and a compound carries its elements' errors in proportion.", "The states at the Fermi level are averaged over about 0.1 eV.", "The formation energy is relative to bcc Li, fcc Pd (ferromagnetic in r²SCAN, unlike the real metal; the moments lower that metal by about 10 meV per Pd atom) and hcp Cd.", "Our list of phases has no other structure of this formula, so none was compared."], "values": {"formation_energy_eV_per_atom": -0.416, "energy_above_hull_meV_per_atom": 6, "cohesive_energy_eV_per_atom": 2.67, "band_gap_eV": 0.0, "states_at_fermi_level_per_eV_per_atom": 0.27, "unenhanced_sommerfeld_coefficient_mJ_per_K2_per_mol_of_atoms": 0.63, "density_g_per_cm3": 7.9, "volume_Å3_per_atom": 15.83, "magnetic_order": "none", "dimensions_of_bonding": 3, "is_polar": true, "nearest_neighbours_Å": {"Li–Pd": 2.56, "Li–Cd": 2.77}, "neighbours": {"Li": "3 Pd at 2.56 Å, 6 Cd (3 at 2.77 and 3 at 3.05 Å) and 2 Li at 2.87 Å", "Pd": "3 Li at 2.56 Å, 6 Cd (3 at 2.84 and 3 at 2.97 Å) and 2 Pd at 2.87 Å", "Cd": "6 Li (3 at 2.77 and 3 at 3.05 Å), 6 Pd (3 at 2.84 and 3 at 2.97 Å) and 2 Cd at 2.87 Å"}, "lowest_mixture_of_other_formulas": [{"formula": "Li3Pd2Cd3", "space_group": "R3m", "share_of_atoms": 0.667, "formation_energy_eV_per_atom": -0.404, "structure_is_by_analogy": true}, {"formula": "LiPd2Cd", "space_group": "Fm-3m", "share_of_atoms": 0.333, "formation_energy_eV_per_atom": -0.459, "structure_is_from": "the Materials Project"}], "energy_above_that_mixture_meV_per_atom": 6}, "structure": {"cell": {"a": 4.371, "c": 2.87}, "sites": [["Li", "1a", 0, 0, 0], ["Pd", "1b", "1/3", "2/3", 0.146], ["Cd", "1c", "2/3", "1/3", 0.5988]], "relaxed_in": "r²SCAN", "before_relaxation": {"source": "a calculated one from the Alexandria database", "space_group": "P3m1", "cell": {"a": 4.423, "c": 2.891}, "sites": [["Li", "1a", 0, 0, 0], ["Pd", "1b", "1/3", "2/3", 0.1713], ["Cd", "1c", "2/3", "1/3", 0.6193]]}}, "notes_on_the_results": {"notes": ["The relaxed crystal is itself among the listed phases, one from Alexandria.", "No lower state came from starting with parallel spins."]}, "run_times": {"relaxation_and_ground_state": ["The learned potential PET-MAD, first guess at the structure, which DFT may not use (3 atoms): 16 s on 4 vCPUs (AMD EPYC).", "r²SCAN single point, 4 runs (3 atoms): from 8 s (243 k-points, spin-polarised) to 13 s (768 k-points, spin-polarised, light settings) on 4 vCPUs (Intel Xeon), summing to 42 s.", "r²SCAN relaxation (3 atoms, 975 k-points, 5 steps): 17 s on 4 vCPUs (Intel Xeon).", "r²SCAN relaxation (3 atoms, 4,500 k-points, 5 steps): 33 s on 16 vCPUs (Intel Xeon).", "r²SCAN single point with band energies (3 atoms, 1,125 k-points, bands at 449 k-points): 21 s on 4 vCPUs (Intel Xeon).", "Together these used 15 vCPU-minutes."]}}